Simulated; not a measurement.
{"material": "amorphous In₄₇Zn₃₀Zr₂₃ oxide", "nominal_atomic_percent": {"In": 19.07, "O": 59.43, "Zn": 12.17, "Zr": 9.33}, "how_its_cells_were_made": "The learned potential PET-MAD-S 1.6 cooled 6 melts of about 98 atoms (starting temperature 3400 to 4100 K) at 78 to 250 K/ps, with its pressure corrected to DFT's, to 45% of their starting temperature, and then to 300 K in a few ps. VASP, in r²SCAN+rVV10 without spin, then relaxed each glass's atoms and volume at 0 K. Springs kept the hot anions from pairing. So fast a quench leaves more disorder than a real glass has, and the composition may really crystallise or unmix.", "cells": 6, "density": {"method": "The volume that VASP's r²SCAN+rVV10 gave after the learned potential's quench.", "known_error": "It was 4% from the measured density (root mean square) in 45 oxide glasses and dense films.", "g_per_cm3": 6.14}, "thermal_conductivity": {"method": "Calculated by the harmonic theory of Allen and Feldman, in r²SCAN+rVV10 without spin, by our plane-wave PAW DFT code. That relaxed each cell's atoms again at its volume, to 0.003 eV/Å, and found its force constants by perturbation theory, at 500 eV and Γ. They were interpolated to 4×4×4 wavevectors, with the long-ranged forces of the Born charges. A mode's diffusivity sums its couplings to the others by the heat flux, and we gave that sum's delta function a Gaussian's standard deviation of 0.98 to 1 meV, which is four spacings of the lower half of the modes. The modes have Bose–Einstein statistics, and the structure is frozen at every temperature. Anharmonicity, the long free paths of sound waves, any electrons' heat and a film's interfaces are left out.", "known_error": "It usually reads low, and it failed its check on films. For about 55 bulk oxide glasses at room temperature, it gave a median 0.8 of the measured value, and 0.65 to 1.1 for eight in ten. About a quarter of those were measured as diffusivities, which we multiplied by our own heat capacities. For 19 oxide and nitride films the median was 0.8 too, but that range was 0.5 to 1.6, and it predicted the changes between one laboratory's films no better than assuming none. In–Zn and In–Ga–Zn oxides read 0.45 to 0.75, and no oxide of Hf or Zr could be checked. Other temperatures are nearly unchecked, and the cold values can be much lower still, as Si₃N₄'s was at 100 K.", "numerical_tests": "In tests on three to fourteen oxide cells each, other k-points, a higher cutoff or HSE06 moved the value at 300 K by under 2%. Twice the atoms moved Al₂O₃'s by 2%, and SiO₂'s by −1 ± 8%. VASP's force constants, with our own sum, agreed within 3% in two cells.", "cautions": ["Some of these results are doubtful; see the notes after them."], "at_300_k_w_per_m_k": 0.85, "its_standard_error_over_the_cells": 0.02, "by_cell_at_300_k_w_per_m_k": {"1": 0.835, "2": 0.927, "3": 0.869, "4": 0.811, "5": 0.837, "6": 0.819}, "thermal_diffusivity_at_300_k_mm2_per_s": 0.334, "by_temperature_w_per_m_k": {"100 K": 0.469, "150 K": 0.622, "200 K": 0.728, "250 K": 0.8, "300 K": 0.85, "400 K": 0.91, "500 K": 0.942, "600 K": 0.961}, "notes_on_the_results": {"cautions": ["In cells 1 and 2, the Bragg reflections are near or over our limit for a glass, so there may be some crystalline order."]}}, "minimum_thermal_conductivity": {"method": "Cahill and Pohl's formula, for comparison, with the speeds of sound from Voigt's averages of VASP's r²SCAN+rVV10 elastic constants. For those a learned potential proposed how the ions follow a strain.", "known_error": "For about 75 oxides and nitrides, the value at 300 K was a median 1.0 times the measured one, and 0.7 to 1.6 for eight in ten. Such cells' Young's moduli average about a fifth under the measured ones, so the speeds are probably a tenth low.", "longitudinal_and_transverse_speeds_km_per_s": [5.01, 2.51], "at_300_k_w_per_m_k": 0.91, "at_high_temperature_w_per_m_k": 1.0}, "thermodynamics": {"method": "Our harmonic sums over the same r²SCAN+rVV10 modes of our DFT code, at constant volume.", "known_error": "They weren't checked against measurements. They leave out anharmonicity, expansion, the glass transition and the configurational entropy.", "heat_capacity_j_per_g_k": {"100 K": 0.187, "150 K": 0.272, "200 K": 0.336, "250 K": 0.382, "300 K": 0.414, "400 K": 0.454, "500 K": 0.475, "600 K": 0.488}, "vibrational_entropy_at_300_k_j_per_k_and_mole_of_atoms": 22.2, "zero_point_energy_mev_per_atom": 60.6}, "vibrations": {"method": "Our sums over the same harmonic r²SCAN+rVV10 modes and Allen–Feldman diffusivities of our DFT code, with the cells pooled. A participation ratio is 1 where all atoms share a mode's energy equally.", "known_error": "They weren't checked against measurements. In four cells of various glasses, VASP's wavenumbers agreed within about 5 cm⁻¹ (root mean square). So small a cell describes the lowest band poorly, and overstates a localised mode's participation ratio.", "columns": ["per cent of the modes", "their mean diffusivity in mm²/s", "per cent of the conductivity at 300 K", "their mean participation ratio at Γ", "per cent of the infrared intensity at Γ, by the Born charges of every cell"], "by_wavenumber_per_cm": {"0 to 50": [2.0, 0.83, 6.4, 0.21, 0.3], "50 to 100": [9.5, 0.475, 16.7, 0.28, 1.1], "100 to 150": [12.2, 0.415, 18.6, 0.32, 2.2], "150 to 200": [9.7, 0.385, 13.3, 0.39, 4.1], "200 to 250": [8.8, 0.306, 9.2, 0.4, 5.3], "250 to 300": [7.8, 0.236, 6.1, 0.38, 9.3], "300 to 350": [6.9, 0.238, 5.1, 0.31, 14.8], "350 to 400": [7.0, 0.269, 5.4, 0.3, 17.1], "400 to 450": [6.9, 0.28, 5.2, 0.3, 13.4], "450 to 500": [6.9, 0.267, 4.6, 0.29, 10.9], "500 to 550": [6.6, 0.254, 3.8, 0.27, 8.7], "550 to 600": [5.6, 0.234, 2.7, 0.23, 5.2], "600 to 650": [4.6, 0.212, 1.8, 0.2, 3.5], "650 to 700": [3.1, 0.172, 0.9, 0.14, 2.2], "700 to 750": [1.6, 0.081, 0.2, 0.09, 1.0], "750 to 800": [0.7, 0.052, 0.1, 0.05, 0.7], "850 to 900": [0.1, 0.032, 0.0, 0.01, 0.1]}}, "dielectric_response": {"method": "Perturbation theory in r²SCAN+rVV10 by our DFT code, on a shifted 2×2×2 mesh, with the ions' part from the harmonic modes at Γ. One soft mode can dominate that part in a cell, so these are medians over every cell.", "known_error": "These weren't themselves checked against measurements. In 356 oxide cells both constants were a median 2% above those of a method in VASP, whose static constant erred by about 25% against measured oxides. That one was 1.6 to 1.8 times too high for five of nine films with much La or Zr, and only 0.4 to 0.6 of the four highest measured constants, those of Nb₂O₅, SrTa₂O₆, LaLuO₃ and a bismuth borate.", "electronic_dielectric_constant": 4.39, "static_dielectric_constant": 18.7, "mean_born_charges_e": {"In": 3.29, "O": -2.27, "Zn": 2.16, "Zr": 4.94}}, "notes_on_the_results": {"remarks": ["2 of the 6 melts showed Bragg peaks at first, and ended amorphous only when cooled again, faster."]}, "run_times": ["r²SCAN+rVV10 relaxation, perturbation theory with a field and Allen–Feldman sums in our DFT code, 6 runs (96 to 101 atoms): 542 to 671 s each on 16 vCPUs (AMD EPYC)."]}